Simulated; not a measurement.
{"material": "amorphous SiO₂/largely crystalline HfO₂ with an oxide layer of 75% Zr and 25% Ta", "family": "dipole layers between amorphous silica and largely crystalline hafnia", "design": {"dopant": "Zr", "codopant": "Ta", "share": 25}, "added_cations_1e14_per_cm2": {"Ta": 1.81, "Zr": 5.44}, "method": "Learned potentials made this structure. NEP89 quenched the two films, and PET-MAD relaxed them, and then, with every mass set to 25 u, melted the middle of the stack at 5000 K, held it at 3200 K for 4.5 ps, cooled it to 1400 K in 9 ps and then to 100 K, and relaxed it. r²SCAN at 500 eV (PAW, Γ point, dipole correction) then relaxed it for up to 12 steps, towards 0.12 eV/Å. Atoms tagged 0 stayed where the potentials put them, and those tagged 2 moved as one body. The undoped stacks' and crystalline oxides' values were calculated beforehand in the DFT code, with the same PAW files. A threshold shift is the vacuum step of a blank, which is the same stack with a layer of HfO₂, less this stack's.", "check_against_measurements": "This method missed its check: for six elements, differences between mean shifts were 0.32 V off, where 0.25 was allowed and predicting no change gives 0.44. That supports a large change's direction, and not its size. The other quantities are unchecked. No measured shift was compared for Zr.", "limits": "There is no silicon channel, gate metal or fixed charge, and the layer was put at the interface by hand. The potentials have no explicit long-range electrostatics. PET-MAD's energies favour large dipoles more than r²SCAN's do, so it probably exaggerates differences between layers. The slab's free faces can set its gap. The melt's height is fixed by an assumed volume for each oxide, which the added thickness mostly repeats.", "note": "This is one small glass. Its step scatters from glass to glass by 0.6 to 1.2 V, depending on the layer, so only the mean of many is a prediction. A state's shares are as the DFT code divides it among the atoms, and another division would give other shares.", "zero_of_the_shifts": "The blank only adds HfO₂ to HfO₂, which should shift nothing, yet its vacuum step lies 0.26 ± 0.05 V from that of the stack with no layer, for an unknown cause. So the zero of these shifts is unsure by about that much, and those from the blank were mostly more negative than the measured ones. This layer's mean shift is negative from the blank and positive from the stack with no layer, so the calculation doesn't show which way it moves a threshold.", "threshold_shift_of_all_cells_V": {"mean": -0.126, "standard_error": 0.059, "cells": 127, "mean_from_the_stack_with_no_layer": 0.139}, "r2SCAN": {"vacuum_step_hafnia_less_silica_eV": -0.3, "slab_gap_eV": 3.733, "highest_filled_state_shares": {"O": 0.94, "Si": 0.02, "Hf": 0.03, "Zr": 0.01, "Ta": 0.0}, "lowest_empty_state_shares": {"O": 0.39, "Si": 0.0, "Hf": 0.12, "Zr": 0.06, "Ta": 0.43}, "threshold_shift_V": -1.082, "largest_force_left_eV_per_angstrom": 0.118, "dopants": {"Ta": {"effective_coordination_number": 6.13, "oxygen_bond_angstrom": 2.015, "share_of_its_oxygens_on_Si": 0.08, "share_of_its_oxygens_on_Hf": 0.69}, "Zr": {"effective_coordination_number": 5.25, "oxygen_bond_angstrom": 2.092, "share_of_its_oxygens_on_Si": 0.36, "share_of_its_oxygens_on_Hf": 0.57}}, "Si_O_Si_bridges": 42, "oxygens_on_one_Si": 12, "O_O_bonds": 0}, "structure_from_the_learned_potentials": {"cell_angstrom": [10.5, 10.5, 29.0], "elements": "O O O O O O O O Si O Si O O O Si O Si O O Si O Si O O Si Si Si O O O Si O O O Si O Si O O O Si O O O O O O O O Si Si Si Si O Si O O O O Si O O Si O Si O Si O O O Si Si Hf O O Hf Hf O O O O Hf O O O O O Hf O Hf O O O O Hf O O Hf O Hf O Hf O O O O O O Hf O O O O Hf Hf Hf O Hf O O Hf O O O Hf O Hf O O O Hf Hf O O Hf O Hf O O O Hf O Hf O Zr O O O Zr O Ta O O O Ta O Zr O O Zr O O Zr O O Zr O O O", "tags": "0010101011011011001010000001111001010101011010001010001011110011101010112121222212122121111211212112121222112222121121221121221221221121111212111111111111111111111111111", "positions_angstrom": [[5.346, 7.885, 5.382], [6.791, 5.822, 5.783], [6.72, 8.761, 9.296], [0.037, 2.566, 6.598], [4.595, 9.491, 12.051], [3.437, 4.273, 8.017], [0.219, 5.895, 13.685], [1.665, 0.792, 5.63], [3.493, 9.535, 10.869], [6.596, 3.029, 10.648], [1.586, 2.216, 6.392], [7.546, 5.237, 10.017], [0.369, 9.536, 10.743], [2.336, 8.826, 7.129], [6.556, 10.31, 8.906], [1.855, 3.561, 9.829], [7.77, 0.373, 6.231], [4.191, 5.452, 5.759], [8.168, 4.083, 12.471], [1.474, 7.513, 7.605], [8.893, 4.027, 15.082], [8.383, 5.905, 6.052], [7.542, 0.557, 7.827], [5.347, 9.317, 7.579], [9.937, 8.491, 5.842], [5.214, 8.133, 8.693], [2.143, 9.734, 5.768], [0.469, 4.127, 11.887], [4.694, 2.363, 12.275], [4.042, 9.199, 9.405], [0.957, 0.532, 11.195], [5.153, 6.782, 7.778], [8.458, 3.424, 7.918], [6.771, 2.647, 14.171], [2.932, 2.97, 8.832], [2.551, 0.373, 10.814], [5.375, 6.476, 6.181], [7.972, 10.202, 15.642], [8.534, 5.994, 7.678], [2.544, 8.287, 11.395], [9.028, 3.075, 6.42], [9.137, 1.776, 13.707], [9.917, 4.395, 9.564], [8.937, 9.77, 5.932], [0.309, 6.857, 11.37], [9.098, 7.178, 5.306], [3.725, 9.862, 5.326], [1.899, 6.135, 6.825], [5.951, 0.696, 10.085], [8.52, 4.809, 8.788], [4.673, 9.336, 13.704], [2.922, 4.879, 6.586], [5.168, 9.394, 5.95], [10.449, 7.977, 7.297], [0.06, 1.066, 14.145], [0.84, 8.941, 5.063], [5.784, 5.105, 12.154], [0.16, 1.785, 10.477], [0.171, 10.085, 14.78], [0.383, 3.43, 10.434], [6.382, 10.398, 5.517], [2.355, 1.893, 7.779], [1.095, 8.05, 10.651], [4.192, 2.398, 9.626], [8.276, 3.17, 13.823], [8.192, 1.866, 5.723], [5.279, 2.11, 10.783], [2.261, 3.598, 5.795], [1.525, 7.459, 9.2], [8.988, 4.465, 5.568], [0.957, 5.635, 12.276], [7.024, 4.419, 11.339], [3.973, 2.355, 23.511], [9.532, 9.271, 18.183], [2.684, 4.108, 23.881], [6.524, 1.092, 15.633], [1.308, 4.107, 22.412], [0.186, 9.357, 22.115], [7.965, 5.85, 21.921], [7.96, 9.352, 21.92], [4.302, 5.636, 14.262], [3.97, 9.355, 23.512], [9.274, 6.252, 18.062], [5.439, 5.856, 22.114], [5.124, 7.605, 23.933], [9.416, 3.491, 18.872], [2.712, 9.355, 21.929], [7.678, 2.424, 19.38], [4.36, 8.863, 19.246], [5.467, 7.311, 18.526], [4.416, 6.23, 16.78], [7.93, 7.604, 23.873], [9.39, 7.684, 20.081], [5.474, 0.185, 16.966], [1.307, 7.608, 22.413], [6.672, 7.312, 20.227], [2.679, 0.605, 23.883], [2.477, 9.605, 19.621], [1.544, 7.588, 20.188], [3.976, 5.855, 23.509], [1.188, 0.509, 20.332], [6.559, 4.106, 22.407], [3.221, 9.088, 14.325], [10.37, 7.608, 23.937], [5.126, 4.106, 23.934], [2.682, 7.608, 23.885], [0.518, 4.689, 16.348], [7.993, 2.16, 17.134], [9.218, 9.355, 23.504], [2.715, 5.859, 21.928], [0.188, 2.357, 22.115], [5.434, 9.357, 22.117], [7.155, 4.141, 20.297], [9.22, 2.356, 23.505], [9.803, 3.054, 16.776], [2.548, 2.243, 16.376], [5.122, 0.606, 23.936], [5.23, 4.143, 17.531], [7.928, 0.608, 23.869], [10.368, 0.606, 23.933], [8.426, 9.614, 19.852], [7.03, 9.13, 18.495], [7.931, 4.108, 23.882], [5.761, 2.5, 18.602], [6.551, 0.607, 22.404], [7.962, 2.364, 21.921], [5.27, 0.27, 18.823], [0.191, 5.858, 22.12], [10.373, 4.104, 23.935], [1.57, 6.263, 18.052], [1.305, 0.607, 22.411], [9.22, 5.854, 23.507], [1.601, 8.95, 17.917], [4.318, 5.77, 19.301], [6.554, 7.607, 22.403], [7.836, 6.835, 15.267], [8.032, 5.903, 19.728], [10.133, 7.852, 16.355], [3.212, 3.939, 17.548], [2.714, 2.353, 21.93], [2.442, 5.7, 19.748], [5.436, 2.357, 22.116], [0.433, 2.28, 19.704], [1.374, 4.051, 20.264], [9.856, 6.05, 15.39], [2.814, 3.622, 14.84], [6.68, 5.62, 18.179], [6.11, 4.681, 15.663], [8.117, 8.636, 16.65], [2.648, 0.353, 16.203], [0.099, 7.603, 18.477], [4.919, 7.11, 10.233], [0.574, 2.085, 15.334], [2.574, 5.73, 12.154], [5.832, 6.552, 15.304], [5.556, 0.032, 14.253], [2.567, 5.455, 16.024], [0.909, 0.904, 12.764], [4.791, 2.543, 15.932], [4.366, 6.651, 12.01], [1.82, 7.091, 15.415], [5.432, 7.806, 13.727], [4.783, 3.587, 14.07], [3.412, 0.761, 19.059], [0.959, 2.229, 17.806], [1.692, 9.163, 15.708], [6.772, 0.599, 20.219], [9.215, 1.037, 19.741], [6.045, 7.967, 16.592]]}, "structure_after_r2SCAN": {"cell_angstrom": [10.5, 10.5, 29.0], "elements": "O O O O O O O O Si O Si O O O Si O Si O O Si O Si O O Si Si Si O O O Si O O O Si O Si O O O Si O O O O O O O O Si Si Si Si O Si O O O O Si O O Si O Si O Si O O O Si Si Hf O O Hf Hf O O O O Hf O O O O O Hf O Hf O O O O Hf O O Hf O Hf O Hf O O O O O O Hf O O O O Hf Hf Hf O Hf O O Hf O O O Hf O Hf O O O Hf Hf O O Hf O Hf O O O Hf O Hf O Zr O O O Zr O Ta O O O Ta O Zr O O Zr O O Zr O O Zr O O O", "tags": "0010101011011011001010000001111001010101011010001010001011110011101010112121222212122121111211212112121222112222121121221121221221221121111212111111111111111111111111111", "positions_angstrom": [[5.346, 7.885, 5.382], [6.791, 5.822, 5.783], [6.74, 8.723, 9.258], [0.037, 2.566, 6.598], [4.619, 9.613, 11.755], [3.437, 4.273, 8.017], [0.652, 5.734, 13.777], [1.665, 0.792, 5.63], [3.42, 9.497, 10.708], [6.64, 2.916, 10.549], [1.586, 2.216, 6.392], [7.504, 5.209, 9.967], [0.293, 9.459, 10.669], [2.336, 8.826, 7.129], [6.559, 10.252, 8.836], [1.841, 3.505, 9.838], [7.77, 0.373, 6.231], [4.191, 5.452, 5.759], [8.234, 3.994, 12.302], [1.474, 7.513, 7.605], [8.921, 3.806, 14.85], [8.383, 5.905, 6.052], [7.542, 0.557, 7.827], [5.347, 9.317, 7.579], [9.937, 8.491, 5.842], [5.214, 8.133, 8.693], [2.143, 9.734, 5.768], [0.424, 4.045, 11.859], [4.683, 2.233, 12.135], [3.934, 9.066, 9.266], [0.908, 0.477, 10.996], [5.153, 6.782, 7.778], [8.458, 3.424, 7.918], [6.801, 2.47, 13.882], [2.932, 2.97, 8.832], [2.463, 0.308, 10.513], [5.375, 6.476, 6.181], [8.069, 10.06, 15.351], [8.534, 5.994, 7.678], [2.515, 8.266, 11.343], [9.028, 3.075, 6.42], [9.168, 1.605, 13.429], [9.924, 4.414, 9.548], [8.937, 9.77, 5.932], [0.299, 6.801, 11.45], [9.098, 7.178, 5.306], [3.725, 9.862, 5.326], [1.899, 6.135, 6.825], [5.906, 0.629, 9.968], [8.52, 4.809, 8.788], [4.713, 9.337, 13.374], [2.922, 4.879, 6.586], [5.168, 9.394, 5.95], [10.449, 7.977, 7.297], [0.098, 0.921, 13.886], [0.84, 8.941, 5.063], [5.79, 4.948, 12.058], [0.072, 1.739, 10.323], [0.195, 9.925, 14.456], [0.346, 3.376, 10.387], [6.382, 10.398, 5.517], [2.355, 1.893, 7.779], [1.047, 7.982, 10.652], [4.227, 2.404, 9.544], [8.303, 2.981, 13.584], [8.192, 1.866, 5.723], [5.304, 2.02, 10.667], [2.261, 3.598, 5.795], [1.459, 7.378, 9.199], [8.988, 4.465, 5.568], [1.024, 5.52, 12.221], [7.038, 4.31, 11.238], [4.136, 2.041, 23.078], [9.641, 9.019, 17.753], [2.847, 3.794, 23.448], [6.602, 0.937, 15.365], [1.47, 3.793, 21.978], [0.348, 9.043, 21.682], [8.128, 5.536, 21.488], [8.122, 9.038, 21.487], [4.267, 5.525, 13.97], [4.132, 9.041, 23.079], [9.37, 6.015, 17.532], [5.601, 5.542, 21.681], [5.287, 7.291, 23.5], [9.493, 3.287, 18.603], [2.874, 9.041, 21.496], [7.755, 2.147, 19.013], [4.491, 8.591, 18.846], [5.619, 7.074, 18.153], [4.549, 5.99, 16.475], [8.092, 7.29, 23.44], [9.561, 7.374, 19.618], [5.507, -0.044, 16.595], [1.47, 7.294, 21.98], [6.874, 7.034, 19.801], [2.842, 0.291, 23.45], [2.612, 9.297, 19.268], [1.702, 7.265, 19.76], [4.138, 5.541, 23.076], [1.278, 0.194, 19.917], [6.721, 3.793, 21.973], [3.228, 9.288, 13.922], [10.533, 7.294, 23.504], [5.288, 3.792, 23.501], [2.844, 7.294, 23.452], [0.562, 4.475, 16.09], [8.063, 1.968, 16.829], [9.381, 9.041, 23.071], [2.878, 5.545, 21.495], [0.35, 2.043, 21.682], [5.597, 9.043, 21.683], [7.214, 3.876, 19.877], [9.383, 2.042, 23.072], [9.914, 2.853, 16.52], [2.62, 2.125, 16.098], [5.284, 0.292, 23.503], [5.302, 3.953, 17.234], [8.091, 0.294, 23.436], [10.531, 0.292, 23.5], [8.548, 9.326, 19.431], [7.153, 8.874, 18.083], [8.094, 3.795, 23.449], [5.827, 2.242, 18.255], [6.714, 0.293, 21.971], [8.125, 2.05, 21.488], [5.355, 0.038, 18.455], [0.353, 5.544, 21.687], [10.535, 3.791, 23.502], [1.714, 6.047, 17.623], [1.468, 0.293, 21.978], [9.382, 5.54, 23.074], [1.67, 8.744, 17.576], [4.512, 5.479, 18.933], [6.717, 7.293, 21.97], [7.86, 6.656, 14.848], [8.193, 5.575, 19.279], [10.307, 7.602, 15.915], [3.248, 3.815, 17.298], [2.876, 2.039, 21.496], [2.607, 5.352, 19.279], [5.598, 2.043, 21.683], [0.513, 1.978, 19.385], [1.512, 3.753, 19.85], [9.752, 5.784, 15.192], [2.864, 3.488, 14.562], [6.837, 5.363, 17.756], [6.148, 4.527, 15.268], [8.221, 8.447, 16.253], [2.722, 0.239, 16.005], [0.249, 7.366, 18.046], [4.982, 7.106, 10.177], [0.631, 1.929, 15.058], [2.592, 5.575, 11.838], [5.833, 6.394, 14.954], [5.74, -0.102, 13.926], [2.569, 5.369, 15.686], [1.002, 0.888, 12.543], [4.846, 2.399, 15.684], [4.353, 6.502, 11.868], [2.386, 7.184, 15.234], [5.331, 7.741, 13.42], [4.81, 3.461, 13.825], [3.528, 0.494, 18.797], [1.05, 2.018, 17.505], [1.811, 9.094, 15.375], [6.902, 0.299, 19.814], [9.315, 0.752, 19.304], [6.127, 7.787, 16.222]]}, "run_times": ["melt and quench of 2 cells with the learned potential PET-MAD, 64 runs (169 atoms): 3,575 to 5,745 s each on 4 vCPUs (AMD EPYC).", "r²SCAN relaxation, 128 runs (169 atoms): 101 to 1,097 s each on 16 vCPUs (AMD EPYC, Intel Xeon).", "HSE06 single point, 4 runs (169 atoms): 649 to 826 s each on 16 vCPUs (AMD EPYC, Intel Xeon)."]}